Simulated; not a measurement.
{"material": "amorphous Lu₀.₈Nb₀.₂O₁.₇ on Ge", "family": "amorphous insulators on silicon, germanium and other cubic channels", "design": {"channel": "Ge", "host": "Lu", "guest": "Nb", "share": 0.2, "nitrogen": 0}, "what": "one periodic stack of amorphous Lu₀.₈Nb₀.₂O₁.₇ and Ge(001), with two interfaces", "formula": "Lu35Nb9Ge88O91", "method": "A stack is periodic, with two abrupt interfaces on Ge(001), and has no native oxide, interlayer, hydrogen or fixed charge. The insulator has just enough extra anions to take the electrons of the faces' cut bonds. The insulator was melted and quenched between the faces by the learned potential PET-MAD, with every mass set to 25 u, under restraints that keep the channel whole, its back bonds free of anions, the anions apart and the film unpolarised. Then r²SCAN relaxed it for up to about eight steps at one k-point, with the channel's inner planes held, and lined up the two sides by the potentials at their atoms. The insulator's edges are medians over 6 cells of the glass alone, which PET-MAD quenched and r²SCAN relaxed. They are from PBE0 with 1/ε∞ of exact exchange, in one snapshot of PET-MAD's zero-point and 300 K vibrations. The channel's edges are HSE06's at r²SCAN's lattice, with the valence edge raised as spin–orbit coupling raises r²SCAN's. The code is our DFT code, but for the channel's lattice and spin–orbit shift and the glass's ε∞, which are VASP's.", "check_against_measurements": {"summary": "This method failed its check, against internal photoemission from one group on 12 channels and photoemission from seven groups on silicon. Between channels, a change in the insulator's conduction edge over the channel's valence edge was 0.68 eV off (root mean square), where 0.5 was allowed and predicting no change gives 0.70. A change of insulator was 0.69 eV off for electrons, against 0.64, and 0.87 for holes, against 0.92. Without silica, both were about twice as far off as predicting no change. Against internal photoemission, the conduction edges of insulators other than silica lay 0.5 eV too low on silicon, on average, and 0.5 eV too high on germanium. Barriers for holes were 0.7 eV too high on average, and Al₂O₃'s and HfO₂'s on silicon 0.9 to 2.3 eV too high. Nine of the alloy channels weren't compared, SiGe among them. The channel's gap, which the barrier for electrons subtracts, is unchecked, as are the density, the permittivity and the bonds.", "properties": {}}, "caveats": ["The potential feels no long-range field, and it sets where the ions near the interface end up, and so the interface's dipole. Melting eight pairs again in r²SCAN moved their mean barriers by up to 0.7 eV, and the standard errors leave that out.", "A stack has a gap if r²SCAN gives it over 0.3 eV at its one k-point. The others are averaged in, and the mean is unsound if they are the majority.", "By our own rule, a cell is partly crystallised if its cations' strongest Bragg peak is over half a perfect crystal's. Glassy ones have 0.15 to 0.4 of it, and some lie between.", "The hybrid's gaps of these glasses can miss those of real films by about 2 eV either way. Silica's is 9.9 eV against a measured 8.9 (Afanas'ev and Stesmans, 2000)."], "this_stack": {"electron_barrier_ev": 1.78, "hole_barrier_ev": 3.048, "r2scan_gap_at_one_k_point_ev": 0.455}, "mean_of_all_stacks": {"electron_barrier_ev": 2.109, "hole_barrier_ev": 2.72, "percent_with_a_gap": 80.0}, "partly_crystallised": false, "strongest_bragg_peak_of_the_cations": 0.226, "mean_atom_of_the_channel_faces": {"bonds_to_insulator_anions": 2.125, "bonds_to_insulator_cations": 0.0, "bonds_along_the_face": 0.0, "share_with_under_four_bonds": 0.062}, "largest_force_left_ev_angstrom": 0.107, "quench_ps": 13.8, "structure_from_learned_potential": {"lattice_angstrom": [[11.361, 0.0, 0.0], [0.0, 11.361, 0.0], [0.0, 0.0, 30.491]], "sites_fractional": [["Ge", 0.0114, 0.025, 0.4949], ["Ge", 0.209, 0.252, 0.4727], ["Ge", 0.0012, 0.5148, 0.4658], ["Ge", 0.2501, 0.732, 0.4655], ["Ge", 0.5116, 0.0153, 0.4614], ["Ge", 0.7778, 0.2798, 0.4643], ["Ge", 0.5144, 0.5328, 0.4639], ["Ge", 0.7385, 0.7428, 0.4663], ["Ge", 0.1179, 0.3829, 0.4177], ["Ge", 0.3599, 0.1354, 0.4259], ["Ge", 0.1182, 0.8852, 0.4295], ["Ge", 0.3798, 0.6323, 0.4139], ["Ge", 0.6258, 0.3822, 0.4215], ["Ge", 0.8892, 0.1191, 0.4261], ["Ge", 0.6282, 0.8776, 0.4181], ["Ge", 0.8745, 0.6346, 0.4185], ["Ge", 0.9976, 0.2478, 0.3737], ["Ge", 0.2455, 0.9991, 0.3769], ["Ge", 0.0055, 0.7599, 0.3753], ["Ge", 0.2528, 0.5004, 0.3724], ["Ge", 0.498, 0.2523, 0.3763], ["Ge", 0.758, 0.0069, 0.3749], ["Ge", 0.5043, 0.7565, 0.3705], ["Ge", 0.7518, 0.5023, 0.3732], ["Ge", 0.125, 0.125, 0.326], ["Ge", 0.375, 0.375, 0.326], ["Ge", 0.125, 0.625, 0.326], ["Ge", 0.375, 0.875, 0.326], ["Ge", 0.625, 0.125, 0.326], ["Ge", 0.875, 0.375, 0.326], ["Ge", 0.625, 0.625, 0.326], ["Ge", 0.875, 0.875, 0.326], ["Ge", 0.0, 0.0, 0.2794], ["Ge", 0.25, 0.25, 0.2794], ["Ge", 0.0, 0.5, 0.2794], ["Ge", 0.25, 0.75, 0.2794], ["Ge", 0.5, 0.0, 0.2794], ["Ge", 0.75, 0.25, 0.2794], ["Ge", 0.5, 0.5, 0.2794], ["Ge", 0.75, 0.75, 0.2794], ["Ge", 0.125, 0.375, 0.2329], ["Ge", 0.375, 0.125, 0.2329], ["Ge", 0.125, 0.875, 0.2329], ["Ge", 0.375, 0.625, 0.2329], ["Ge", 0.625, 0.375, 0.2329], ["Ge", 0.875, 0.125, 0.2329], ["Ge", 0.625, 0.875, 0.2329], ["Ge", 0.875, 0.625, 0.2329], ["Ge", 0.0, 0.25, 0.1863], ["Ge", 0.25, 0.0, 0.1863], ["Ge", 0.0, 0.75, 0.1863], ["Ge", 0.25, 0.5, 0.1863], ["Ge", 0.5, 0.25, 0.1863], ["Ge", 0.75, 0.0, 0.1863], ["Ge", 0.5, 0.75, 0.1863], ["Ge", 0.75, 0.5, 0.1863], ["Ge", 0.125, 0.125, 0.1397], ["Ge", 0.375, 0.375, 0.1397], ["Ge", 0.125, 0.625, 0.1397], ["Ge", 0.375, 0.875, 0.1397], ["Ge", 0.625, 0.125, 0.1397], ["Ge", 0.875, 0.375, 0.1397], ["Ge", 0.625, 0.625, 0.1397], ["Ge", 0.875, 0.875, 0.1397], ["Ge", 0.0041, 0.9929, 0.0895], ["Ge", 0.2507, 0.2432, 0.0908], ["Ge", 0.9979, 0.5046, 0.0924], ["Ge", 0.2439, 0.7515, 0.0888], ["Ge", 0.4977, 0.0045, 0.0911], ["Ge", 0.7445, 0.247, 0.092], ["Ge", 0.4966, 0.502, 0.0938], ["Ge", 0.7556, 0.7431, 0.0917], ["Ge", 0.1149, 0.3686, 0.0489], ["Ge", 0.3695, 0.1185, 0.0384], ["Ge", 0.1142, 0.863, 0.0341], ["Ge", 0.3658, 0.6127, 0.0452], ["Ge", 0.6192, 0.3807, 0.0474], ["Ge", 0.8603, 0.107, 0.0467], ["Ge", 0.6279, 0.8729, 0.0496], ["Ge", 0.8799, 0.623, 0.0395], ["Ge", 0.9706, 0.2519, 0.0077], ["Ge", 0.2802, 0.9583, 0.9836], ["Ge", 0.9616, 0.7617, 0.9766], ["Ge", 0.2477, 0.471, 0.9982], ["Ge", 0.4738, 0.2849, 0.9987], ["Ge", 0.7494, 0.9726, 0.9939], ["Ge", 0.5019, 0.745, 0.0071], ["Ge", 0.7634, 0.4676, 0.9957], ["O", 0.9066, 0.5644, 0.6684], ["O", 0.9039, 0.6435, 0.9391], ["O", 0.4775, 0.4218, 0.8582], ["O", 0.8388, 0.1119, 0.9], ["Lu", 0.5192, 0.2556, 0.8312], ["Lu", 0.0698, 0.6088, 0.906], ["Lu", 0.2818, 0.6748, 0.8288], ["O", 0.9414, 0.0026, 0.6322], ["Nb", 0.9112, 0.1831, 0.66], ["Nb", 0.782, 0.6333, 0.6248], ["Lu", 0.6606, 0.0482, 0.7425], ["O", 0.5032, 0.9939, 0.6462], ["Lu", 0.1696, 0.2215, 0.5782], ["Lu", 0.2562, 0.9038, 0.5602], ["Lu", 0.1185, 0.8231, 0.7485], ["O", 0.073, 0.923, 0.536], ["O", 0.3937, 0.1537, 0.8649], ["Lu", 0.1515, 0.9914, 0.6548], ["O", 0.873, 0.4694, 0.781], ["O", 0.7868, 0.0792, 0.6835], ["Lu", 0.8026, 0.8161, 0.7975], ["O", 0.0524, 0.3784, 0.5869], ["O", 0.267, 0.0641, 0.5965], ["Lu", 0.1414, 0.2493, 0.7162], ["Lu", 0.1787, 0.5082, 0.5468], ["Nb", 0.1294, 0.3415, 0.8216], ["O", 0.0934, 0.0517, 0.873], ["O", 0.8102, 0.8102, 0.5089], ["O", 0.0067, 0.1095, 0.7214], ["O", 0.1759, 0.504, 0.9486], ["Nb", 0.582, 0.867, 0.6232], ["O", 0.7768, 0.5741, 0.8533], ["O", 0.8865, 0.3537, 0.8977], ["Lu", 0.5528, 0.6459, 0.7208], ["O", 0.3507, 0.8471, 0.8434], ["O", 0.1655, 0.611, 0.4847], ["Nb", 0.7341, 0.9989, 0.8733], ["O", 0.9727, 0.2661, 0.8258], ["O", 0.8148, 0.9307, 0.7418], ["O", 0.842, 0.8627, 0.9695], ["Nb", 0.8698, 0.918, 0.6828], ["Lu", 0.7206, 0.6689, 0.913], ["O", 0.1784, 0.3059, 0.8797], ["O", 0.8859, 0.0565, 0.53], ["Lu", 0.029, 0.5857, 0.791], ["Lu", 0.5844, 0.5496, 0.8221], ["O", 0.5199, 0.7692, 0.6691], ["Lu", 0.0149, 0.8819, 0.8683], ["O", 0.8295, 0.2437, 0.6105], ["O", 0.3159, 0.6319, 0.8955], ["O", 0.4926, 0.347, 0.6682], ["O", 0.3338, 0.7766, 0.5127], ["O", 0.4474, 0.8335, 0.5867], ["Lu", 0.2667, 0.0258, 0.8462], ["O", 0.9569, 0.3287, 0.6882], ["O", 0.6271, 0.2166, 0.7723], ["O", 0.7458, 0.2741, 0.5215], ["O", 0.9532, 0.7419, 0.7703], ["O", 0.0761, 0.1786, 0.6415], ["Nb", 0.847, 0.4245, 0.843], ["Lu", 0.0609, 0.4715, 0.6487], ["Lu", 0.3423, 0.724, 0.6439], ["O", 0.2062, 0.8371, 0.6188], ["Nb", 0.3846, 0.0119, 0.7257], ["O", 0.3639, 0.3814, 0.9714], ["O", 0.4219, 0.5925, 0.6023], ["O", 0.8899, 0.3878, 0.4764], ["O", 0.3797, 0.5875, 0.695], ["O", 0.0638, 0.796, 0.9317], ["O", 0.4316, 0.6241, 0.7852], ["O", 0.5572, 0.9236, 0.8825], ["O", 0.5809, 0.21, 0.599], ["O", 0.5784, 0.0675, 0.5074], ["Lu", 0.7214, 0.2762, 0.9172], ["O", 0.6719, 0.0157, 0.9466], ["O", 0.617, 0.4657, 0.7509], ["Lu", 0.432, 0.7823, 0.9096], ["O", 0.713, 0.3104, 0.6925], ["O", 0.2095, 0.4103, 0.6879], ["O", 0.4163, 0.3415, 0.7617], ["O", 0.437, 0.519, 0.5128], ["O", 0.1191, 0.1455, 0.5047], ["Lu", 0.8854, 0.8828, 0.5657], ["O", 0.1959, 0.5644, 0.6147], ["Lu", 0.8056, 0.4612, 0.7156], ["O", 0.7938, 0.8325, 0.8768], ["Lu", 0.4973, 0.6728, 0.5489], ["O", 0.6982, 0.3518, 0.846], ["O", 0.1169, 0.9393, 0.8013], ["O", 0.3127, 0.3015, 0.6063], ["Nb", 0.5532, 0.3149, 0.7288], ["O", 0.7004, 0.4819, 0.9429], ["O", 0.6511, 0.7168, 0.7789], ["Lu", 0.3482, 0.4561, 0.6411], ["O", 0.6786, 0.5626, 0.6738], ["O", 0.8417, 0.3283, 0.9835], ["O", 0.1701, 0.2023, 0.7893], ["O", 0.393, 0.8403, 0.9808], ["O", 0.2765, 0.1215, 0.6899], ["O", 0.2285, 0.3373, 0.5205], ["Lu", 0.7003, 0.1175, 0.5574], ["O", 0.5489, 0.2394, 0.9508], ["Lu", 0.5286, 0.8402, 0.8148], ["Lu", 0.4916, 0.0765, 0.9174], ["O", 0.1121, 0.4179, 0.7637], ["O", 0.7603, 0.8119, 0.661], ["O", 0.5689, 0.7102, 0.956], ["O", 0.6514, 0.7062, 0.5931], ["O", 0.5601, 0.694, 0.8655], ["O", 0.9021, 0.7149, 0.5986], ["O", 0.6693, 0.9697, 0.8113], ["O", 0.0539, 0.1894, 0.9664], ["O", 0.5193, 0.9188, 0.7438], ["O", 0.7066, 0.9464, 0.5897], ["Lu", 0.4232, 0.1681, 0.6355], ["O", 0.2472, 0.476, 0.8271], ["O", 0.8825, 0.984, 0.8303], ["O", 0.2727, 0.8915, 0.7066], ["O", 0.7699, 0.4859, 0.5926], ["O", 0.9985, 0.5227, 0.5242], ["O", 0.6293, 0.1449, 0.8736], ["Lu", 0.3218, 0.439, 0.8957], ["O", 0.0941, 0.7115, 0.8469], ["O", 0.3172, 0.9827, 0.9262], ["O", 0.0239, 0.8622, 0.6905], ["O", 0.3459, 0.0466, 0.7805], ["O", 0.0196, 0.4857, 0.8507], ["O", 0.1899, 0.6569, 0.7631], ["Lu", 0.0121, 0.2022, 0.9011], ["Lu", 0.0057, 0.0901, 0.793], ["Lu", 0.2951, 0.5001, 0.7496], ["O", 0.5032, 0.14, 0.7094], ["Lu", 0.6585, 0.355, 0.629], ["Lu", 0.8862, 0.3863, 0.5516], ["O", 0.6199, 0.6464, 0.4873]]}, "structure_after_r2scan": {"lattice_angstrom": [[11.361, 0.0, 0.0], [0.0, 11.361, 0.0], [0.0, 0.0, 30.491]], "sites_fractional": [["Ge", 0.0158, 0.0226, 0.4925], ["Ge", 0.2104, 0.2506, 0.4706], ["Ge", 0.0067, 0.5173, 0.4659], ["Ge", 0.2531, 0.7309, 0.464], ["Ge", 0.5151, 0.0173, 0.458], ["Ge", 0.7832, 0.284, 0.4641], ["Ge", 0.5137, 0.5325, 0.4634], ["Ge", 0.7394, 0.7416, 0.466], ["Ge", 0.118, 0.3835, 0.4177], ["Ge", 0.3601, 0.1356, 0.4239], ["Ge", 0.1198, 0.8834, 0.4304], ["Ge", 0.3819, 0.6315, 0.4133], ["Ge", 0.6275, 0.3823, 0.4228], ["Ge", 0.8899, 0.1219, 0.4266], ["Ge", 0.6317, 0.8763, 0.417], ["Ge", 0.8764, 0.6337, 0.4193], ["Ge", 0.9974, 0.2487, 0.3731], ["Ge", 0.2447, 0.997, 0.376], ["Ge", 0.0056, 0.7596, 0.375], ["Ge", 0.2533, 0.5, 0.3719], ["Ge", 0.5008, 0.2537, 0.3756], ["Ge", 0.7599, 0.0096, 0.374], ["Ge", 0.5049, 0.7563, 0.3697], ["Ge", 0.7523, 0.5025, 0.3733], ["Ge", 0.125, 0.125, 0.326], ["Ge", 0.375, 0.375, 0.326], ["Ge", 0.125, 0.625, 0.326], ["Ge", 0.375, 0.875, 0.326], ["Ge", 0.625, 0.125, 0.326], ["Ge", 0.875, 0.375, 0.326], ["Ge", 0.625, 0.625, 0.326], ["Ge", 0.875, 0.875, 0.326], ["Ge", 0.0, 0.0, 0.2794], ["Ge", 0.25, 0.25, 0.2794], ["Ge", 0.0, 0.5, 0.2794], ["Ge", 0.25, 0.75, 0.2794], ["Ge", 0.5, 0.0, 0.2794], ["Ge", 0.75, 0.25, 0.2794], ["Ge", 0.5, 0.5, 0.2794], ["Ge", 0.75, 0.75, 0.2794], ["Ge", 0.125, 0.375, 0.2329], ["Ge", 0.375, 0.125, 0.2329], ["Ge", 0.125, 0.875, 0.2329], ["Ge", 0.375, 0.625, 0.2329], ["Ge", 0.625, 0.375, 0.2329], ["Ge", 0.875, 0.125, 0.2329], ["Ge", 0.625, 0.875, 0.2329], ["Ge", 0.875, 0.625, 0.2329], ["Ge", 0.0, 0.25, 0.1863], ["Ge", 0.25, 0.0, 0.1863], ["Ge", 0.0, 0.75, 0.1863], ["Ge", 0.25, 0.5, 0.1863], ["Ge", 0.5, 0.25, 0.1863], ["Ge", 0.75, 0.0, 0.1863], ["Ge", 0.5, 0.75, 0.1863], ["Ge", 0.75, 0.5, 0.1863], ["Ge", 0.125, 0.125, 0.1397], ["Ge", 0.375, 0.375, 0.1397], ["Ge", 0.125, 0.625, 0.1397], ["Ge", 0.375, 0.875, 0.1397], ["Ge", 0.625, 0.125, 0.1397], ["Ge", 0.875, 0.375, 0.1397], ["Ge", 0.625, 0.625, 0.1397], ["Ge", 0.875, 0.875, 0.1397], ["Ge", 0.0061, 0.9918, 0.0903], ["Ge", 0.252, 0.2424, 0.0911], ["Ge", 0.9994, 0.5043, 0.0928], ["Ge", 0.246, 0.7505, 0.089], ["Ge", 0.4989, 0.0045, 0.092], ["Ge", 0.7467, 0.245, 0.0925], ["Ge", 0.499, 0.4996, 0.0947], ["Ge", 0.7571, 0.7427, 0.0924], ["Ge", 0.1183, 0.3697, 0.0492], ["Ge", 0.3759, 0.1204, 0.0384], ["Ge", 0.1184, 0.8648, 0.0337], ["Ge", 0.3704, 0.6112, 0.046], ["Ge", 0.624, 0.3805, 0.0481], ["Ge", 0.8644, 0.1068, 0.0472], ["Ge", 0.6295, 0.874, 0.0506], ["Ge", 0.8833, 0.6245, 0.0399], ["Ge", 0.9754, 0.2521, 0.0088], ["Ge", 0.2912, 0.9579, 0.9862], ["Ge", 0.9669, 0.7637, 0.9778], ["Ge", 0.2537, 0.4709, 0.9992], ["Ge", 0.4814, 0.2853, 0.9996], ["Ge", 0.753, 0.9712, 0.9952], ["Ge", 0.5059, 0.7437, 0.0088], ["Ge", 0.7685, 0.4684, 0.9974], ["O", 0.9167, 0.5603, 0.667], ["O", 0.9132, 0.6423, 0.9415], ["O", 0.4878, 0.4237, 0.8584], ["O", 0.8514, 0.1121, 0.9019], ["Lu", 0.535, 0.2593, 0.8307], ["Lu", 0.077, 0.6107, 0.9072], ["Lu", 0.2936, 0.679, 0.8294], ["O", 0.9502, 0.0019, 0.6315], ["Nb", 0.9253, 0.1839, 0.6595], ["Nb", 0.7875, 0.6335, 0.6254], ["Lu", 0.672, 0.0493, 0.7429], ["O", 0.5029, 0.9884, 0.6486], ["Lu", 0.1795, 0.2213, 0.5761], ["Lu", 0.2601, 0.9032, 0.5578], ["Lu", 0.1297, 0.8253, 0.7477], ["O", 0.0759, 0.9212, 0.5346], ["O", 0.408, 0.1519, 0.8618], ["Lu", 0.1599, 0.9894, 0.653], ["O", 0.8839, 0.4715, 0.7817], ["O", 0.8, 0.0827, 0.684], ["Lu", 0.8151, 0.8185, 0.7977], ["O", 0.0628, 0.377, 0.5855], ["O", 0.2757, 0.063, 0.5944], ["Lu", 0.1584, 0.2467, 0.7167], ["Lu", 0.1898, 0.5078, 0.5453], ["Nb", 0.1403, 0.3424, 0.8226], ["O", 0.1094, 0.0508, 0.8745], ["O", 0.8089, 0.8031, 0.5104], ["O", 0.0218, 0.1095, 0.7208], ["O", 0.1858, 0.5073, 0.9492], ["Nb", 0.5884, 0.8663, 0.6228], ["O", 0.7893, 0.5758, 0.8554], ["O", 0.8974, 0.3538, 0.8986], ["Lu", 0.5614, 0.6516, 0.7219], ["O", 0.3615, 0.8526, 0.8441], ["O", 0.1691, 0.6085, 0.4831], ["Nb", 0.7453, 0.0013, 0.8741], ["O", 0.9824, 0.267, 0.826], ["O", 0.8286, 0.9339, 0.7424], ["O", 0.8396, 0.8559, 0.9714], ["Nb", 0.8788, 0.9196, 0.6821], ["Lu", 0.7302, 0.6736, 0.9146], ["O", 0.1901, 0.3069, 0.8806], ["O", 0.8883, 0.0518, 0.5273], ["Lu", 0.0417, 0.587, 0.7923], ["Lu", 0.5972, 0.5523, 0.823], ["O", 0.5263, 0.7673, 0.668], ["Lu", 0.0281, 0.8844, 0.8685], ["O", 0.8424, 0.246, 0.6104], ["O", 0.3283, 0.6354, 0.8961], ["O", 0.5036, 0.344, 0.6663], ["O", 0.3385, 0.7744, 0.5114], ["O", 0.4538, 0.8357, 0.5854], ["Lu", 0.2761, 0.0319, 0.8409], ["O", 0.9691, 0.3272, 0.6889], ["O", 0.6397, 0.2191, 0.7719], ["O", 0.752, 0.2755, 0.5216], ["O", 0.9655, 0.7431, 0.7713], ["O", 0.0877, 0.1771, 0.6401], ["Nb", 0.8585, 0.4257, 0.8438], ["Lu", 0.0715, 0.4683, 0.6475], ["Lu", 0.3473, 0.7243, 0.6431], ["O", 0.2109, 0.8356, 0.6163], ["Nb", 0.3997, 0.0047, 0.7208], ["O", 0.3704, 0.3814, 0.9733], ["O", 0.4288, 0.5935, 0.6015], ["O", 0.8974, 0.3884, 0.4768], ["O", 0.3899, 0.5875, 0.695], ["O", 0.0671, 0.8003, 0.9324], ["O", 0.4426, 0.6266, 0.7862], ["O", 0.5706, 0.9262, 0.8837], ["O", 0.5914, 0.2004, 0.5979], ["O", 0.5821, 0.065, 0.5045], ["Lu", 0.7332, 0.2778, 0.919], ["O", 0.6798, 0.0212, 0.948], ["O", 0.6254, 0.4671, 0.7509], ["Lu", 0.4411, 0.786, 0.911], ["O", 0.722, 0.3148, 0.6923], ["O", 0.2208, 0.4085, 0.6874], ["O", 0.4255, 0.343, 0.7604], ["O", 0.4371, 0.5196, 0.5127], ["O", 0.1244, 0.1428, 0.5031], ["Lu", 0.8924, 0.8807, 0.5647], ["O", 0.2051, 0.5639, 0.6142], ["Lu", 0.816, 0.4634, 0.7159], ["O", 0.804, 0.8348, 0.8775], ["Lu", 0.502, 0.6751, 0.5481], ["O", 0.7088, 0.3558, 0.8465], ["O", 0.1244, 0.9416, 0.8006], ["O", 0.3226, 0.3019, 0.6043], ["Nb", 0.5636, 0.3156, 0.7276], ["O", 0.709, 0.4851, 0.9444], ["O", 0.6629, 0.7186, 0.7807], ["Lu", 0.3597, 0.4553, 0.6405], ["O", 0.6941, 0.5773, 0.6773], ["O", 0.8466, 0.3292, 0.985], ["O", 0.1814, 0.1993, 0.7915], ["O", 0.3891, 0.829, 0.9829], ["O", 0.2881, 0.118, 0.6878], ["O", 0.2342, 0.3359, 0.5181], ["Lu", 0.7071, 0.1124, 0.5534], ["O", 0.5561, 0.2427, 0.9513], ["Lu", 0.5407, 0.843, 0.816], ["Lu", 0.5004, 0.0805, 0.9169], ["O", 0.1272, 0.4171, 0.7646], ["O", 0.7644, 0.8172, 0.6615], ["O", 0.5764, 0.7144, 0.9578], ["O", 0.6562, 0.7059, 0.5936], ["O", 0.5711, 0.6965, 0.867], ["O", 0.9074, 0.7187, 0.6007], ["O", 0.68, 0.9745, 0.8118], ["O", 0.0586, 0.1913, 0.9671], ["O", 0.5337, 0.9158, 0.7435], ["O", 0.7118, 0.9467, 0.5893], ["Lu", 0.4308, 0.1657, 0.6334], ["O", 0.2572, 0.4789, 0.8283], ["O", 0.8935, 0.9871, 0.8314], ["O", 0.2839, 0.8849, 0.703], ["O", 0.7745, 0.4859, 0.5928], ["O", 0.0059, 0.5241, 0.5246], ["O", 0.6431, 0.1494, 0.8744], ["Lu", 0.3326, 0.4439, 0.8955], ["O", 0.1052, 0.7124, 0.8479], ["O", 0.3343, 0.9853, 0.9301], ["O", 0.0325, 0.8623, 0.6904], ["O", 0.3528, 0.0384, 0.7751], ["O", 0.0311, 0.4858, 0.8518], ["O", 0.2012, 0.6593, 0.7637], ["Lu", 0.0246, 0.2012, 0.9013], ["Lu", 0.0121, 0.0919, 0.7918], ["Lu", 0.3068, 0.5009, 0.7496], ["O", 0.516, 0.14, 0.7091], ["Lu", 0.6715, 0.3445, 0.6268], ["Lu", 0.894, 0.3876, 0.5515], ["O", 0.6196, 0.646, 0.4863]]}, "definitions": "The barrier for holes is the channel's valence edge less the insulator's, and that for electrons is the insulator's conduction edge less the channel's. By our own rule, the glass's valence edge passes over one filled level for every 20 anions, which in oxides usually puts it 0.2 to 0.7 eV under the highest, and with nitrogen can put it further. Its conduction edge passes over up to as many empty levels that are spread over fewer than ten atoms.", "run_times": ["r²SCAN and HSE06 on the channel's crystal in our DFT code (8 atoms): 44 s on 16 vCPUs (Intel Xeon).", "melt, quench and vibrations of the glass with PET-MAD, 6 runs (97 atoms): 1,329 to 2,010 s each on 4 vCPUs (AMD EPYC).", "r²SCAN relaxation of the glass in our DFT code, 6 runs (97 atoms): 273 to 739 s each on 16 vCPUs (AMD EPYC, Intel Xeon).", "levels of the glass in our DFT code, once with HSE06 and twice with dielectric-dependent PBE0, 6 runs (97 atoms): 426 to 584 s each on 16 vCPUs (AMD EPYC).", "melt and quench of the insulator on the channel with PET-MAD, 10 runs (223 atoms): 805 to 1,343 s each on 16 vCPUs (AMD EPYC).", "r²SCAN relaxation of the stack in our DFT code, 10 runs (223 atoms): 290 to 1,393 s each on 16 vCPUs (AMD EPYC, Intel Xeon)."]}